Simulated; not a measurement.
{"formula": "RbGeBr3", "space_group": "Pna2_1", "property": "spontaneous polarisation and its reversal", "method": {"name": "r²SCAN+rVV10, by the Berry phase along a path from a relaxed non-polar structure, at 0 K", "program": "The DFT code, with our own scripts for that structure, the path, the branch and the barrier", "known_error": "In our tests on 22 ferroelectric phases, the polarisation at 0 K was typically 28% from the one measured at finite temperature and usually too high, by half or more in all five with barriers under 5 meV per atom. At worst it was 6.6 times the measured one in SrBi₂Ta₂O₉ and 3.5 times in Sn₂P₂S₆, or 1.9 and 2.3 times other published values, which we took up only after seeing those misses. No measurement tests the barrier or the field."}, "notes": ["The polarisation is the change from the reference, a non-polar structure halfway to the reversed crystal, on the one branch that the Berry phase follows over 6 points of a path from there to the crystal, which are interpolated and not relaxed. It is the charge that this route carries, and one that moves other atoms, or turns whole molecules, can give another size or the opposite sign.", "The reference was relaxed with its symmetry held, and is given with its own axes, origin and order of sites.", "The reference is the top of the path. Another route could be easier.", "The ideal field comes from the path's steepest slope of the energy against the polarisation, with the whole crystal turning over at once. Real crystals switch at far lower fields, by moving the walls between domains, if they don't break down first.", "Of five far references that were found, DFT was given only the two that a learned potential, PET-OMat, chose after relaxing each itself. No value here is the potential's.", "References were sought only in the crystal's primitive cell. An antipolar order that needs a larger cell wasn't tried, and could lie far lower, even below the crystal.", "The remaining notes are on the crystal's structure and ground state.", "The gap of a halide in r²SCAN+rVV10 is typically 25 to 35% too narrow, by our tests."], "caution": "Some of these results are doubtful; see the notes after them.", "values": {"spontaneous_polarisation_μC_per_cm2": 12.5, "switching_barrier_upper_bound_meV_per_atom": 15.2, "polar_well_depth_upper_bound_meV_per_atom": 11.6, "ideal_switching_field_upper_bound_MV_per_cm": 9.6, "its_components_along_the_axes_μC_per_cm2": {"c": -12.4}, "quanta_between_branches_μC_per_cm2": {"c": 26.4}, "shifts_along_the_polarisation_Å": {"Rb": 0.01, "Ge": 0.23, "Br1": -0.08, "Br2": -0.05, "Br3": 0.14}, "reference_band_gap_eV": 0.91, "reference_energy_above_the_crystal_meV_per_atom": 15.2, "reference_structure": {"space_group": "Pnma", "cell": {"a": 7.738, "b": 10.912, "c": 7.586}, "sites": [["Rb", "4c", 0.0502, 0.25, 0.4859], ["Ge", "4a", 0, 0, 0], ["Br", "4c", 0.499, 0.25, 0.5545], ["Br", "8d", 0.2083, 0.528, 0.7069]]}}, "structure": {"cell": {"a": 8.187, "b": 7.407, "c": 11.17}, "sites": [["Rb", "4a", 0.0911, 0.0395, 0], ["Ge", "4a", 0.0338, 0.5184, 0.2303], ["Br", "4a", 0.0065, 0.5799, 0.0082], ["Br", "4a", 0.1816, 0.8089, 0.2832], ["Br", "4a", 0.2051, 0.8307, 0.7104]], "relaxed_in": "r²SCAN+rVV10", "starting_structure": "a measured one from the Crystallography Open Database"}, "ground_state": {"method": "r²SCAN+rVV10", "program": "dft", "energy_above_hull_meV_per_atom": 0, "magnetic_order": "none"}, "notes_on_the_results": {"notes": ["The shifts of the crystal's sites run from the reference to the crystal, and are measured from the mean of the Br atoms. The largest shift in any direction is 0.38 Å, of Rb.", "The path has a gap at every point that was calculated.", "The search went on to far references, which take a large shear, or a shift of over 1.2 Å for some atom or 0.56 Å as a root mean square. Their paths' values are printed only for comparison, since a real crystal may well not switch by so long a route.", "A far one, in space group C222_1, lies 11.6 meV per atom above the crystal, which is lower than any near one, and so sets the depth of the polar well. Its unrelaxed path's barrier is 11.6 meV per atom, and it carries 12.5 μC/cm².", "A far one, in space group Pnna, lies 14.5 meV per atom above the crystal. Its unrelaxed path's barrier is 14.5 meV per atom, and it carries 12.5 μC/cm²."]}, "run_times": {"this_property": ["r²SCAN+rVV10 relaxation, 7 runs (20 atoms): from 11 s (3×3×3 k-mesh, 2 steps) to 27 s (18 k-points, 6 steps) on 16 vCPUs, summing to 2.2 min.", "r²SCAN+rVV10 single point, 2 runs (20 atoms, 72 k-points): 12 to 14 s each on 16 vCPUs (Intel Xeon).", "r²SCAN+rVV10 single point with band energies, 7 runs (20 atoms): from 8 s (3×3×3 k-mesh, bands at 6 k-points) to 21 s (36 k-points, bands at 72 k-points) on 16 vCPUs, summing to 97 s.", "r²SCAN+rVV10 single point with band energies (20 atoms, 16 k-points, bands at 4 k-points): 12 s on 4 vCPUs (AMD EPYC).", "r²SCAN+rVV10 single point with Berry-phase polarisation, 24 runs (20 atoms, 75 k-points): 7 to 36 s each on 16 vCPUs, summing to 8.0 min.", "The learned potential PET-OMat, screening of polarisation-switching paths (20 atoms, 5 paths): 29 s on 4 vCPUs (AMD EPYC).", "Together these used 3.3 vCPU-hours."]}}